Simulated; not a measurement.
{"formula": "AuInGa4", "space_group": "C2/m", "property": "plasma frequency and Fermi velocity", "method": {"name": "r²SCAN", "program": "The DFT code and BoltzTraP2 26.3.1", "known_error": "In our tests on 28 metals, its plasma frequencies missed the measured ones by 13% in the median and were mostly too high, most of all in the magnets Fe and FeSn, at 1.7 and 2.6 times the measured."}, "notes": ["BoltzTraP2 interpolated the bands from 5490 irreducible k-points. The sums over the Fermi surface are at 300 K, without spin–orbit coupling. The plasma frequency is Drude's, unscreened. All electrons are taken to have one mean free path λ, which isn't calculated. Correlations that make electrons heavier are left out."], "values": {"plasma_frequency_eV": 6.79, "rms_fermi_velocity_1e5_m_per_s": 9.71, "resistivity_times_mean_free_path_1e-16_ohm_m2": 11.1, "lowest_plasma_frequency_eV": 5.46, "highest_plasma_frequency_eV": 7.74, "resistivity_times_mean_free_path_along_best_axis_1e-16_ohm_m2": 8.94, "resistivity_times_mean_free_path_along_worst_axis_1e-16_ohm_m2": 15.7}, "structure": {"cell": {"a": 14.444, "b": 5.345, "c": 6.313, "beta": 106.96}, "sites": [["Au", "4i", 0.1185, 0, 0.3434], ["In", "4i", 0.3105, 0, 0.6635], ["Ga", "4g", 0, 0.2566, 0], ["Ga", "4i", 0.2226, 0, 0.0514], ["Ga", "8j", 0.0984, 0.2569, 0.6928]], "relaxed_in": "r²SCAN", "starting_structure": "a calculated one from the Alexandria database"}, "ground_state": {"method": "r²SCAN", "program": "dft", "energy_above_hull_meV_per_atom": 114, "magnetic_order": "none"}, "notes_on_the_results": {"notes": ["The plasma frequency is 7.74 eV along b, 6.96 at 17° from a and 5.46 at 17° from the normal to the ab plane, with a root mean square of 6.79. On their own k-mesh, these sums have 0.36 states per eV and atom at the Fermi level.", "The resistivity times λ is 8.94 × 10⁻¹⁶ Ω m² along b, 10.5 at 16° from a and 15.7 at 16° from the normal to the ab plane, with a harmonic mean of 11.1."]}, "run_times": {"this_property": ["r²SCAN single point with band energies, 13 runs (12 atoms, 200 k-points): from 12 s (bands at 104 k-points) to 58 s (bands at 1,372 k-points) on 16 vCPUs (AMD EPYC), summing to 6.7 min.", "BoltzTraP2, band interpolation and Boltzmann transport, 4 runs (12 atoms): from 10 s (7 bands, 104 irreducible k-points) to 29 s (8 bands, 1,963 irreducible k-points) on 4 vCPUs (Intel Xeon), summing to 68 s.", "BoltzTraP2, band interpolation and Boltzmann transport (12 atoms, 8 bands, 5,490 irreducible k-points): 78 s on 32 vCPUs (Intel Xeon).", "Together these used 2.6 vCPU-hours."]}}